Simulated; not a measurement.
{"formula": "Al7BN8", "space_group": "Cm", "property": "a dopant's or impurity's charge states, levels and formation energy", "of": {"defect": "Cd on B's site"}, "series": ["Guests on B's site in Al7BN8 (Cm)", "Cd on B's site in different crystals"], "results": {"r²SCAN": {"method": {"name": "r²SCAN supercell at one k-point, searched from several starting structures in PBEsol, corrected for its size, and set against HSE06's band edges, with the energies of the states that are stable or nearly so from a larger supercell of 240 atoms", "program": "VASP 6.6.1 for the supercells and the alignment of the band edges, and our DFT code for the host's permittivities, gap in HSE06 and competing phases, with our own scripts for the search, the relaxations and the size correction", "known_error": "As it's run here, 23 levels of single acceptors were 0.20 eV from measured ones on average, or 48% of their mean depth, and mostly too deep. It gave no value for 1 more, which may be the harder ones. The tests of the method as it's run here weren't blind: the calculation, and our rules for which values count, were refined after results on those cases had been seen, though nothing was fitted to them. With earlier builds and no larger supercell, a blind test missed our pass mark on 15 acceptors, whose depths were 0.20 eV from measured ones on average (75% of the mean depth), and mostly too large. Formation energies were checked only for 8 interstitial 3d metals in Si, and were 0.43 eV (16%) from measured ones on average, and mostly too low.", "formation_energies": "They are VASP's, all lowered by 0.12 eV, which is our DFT code's difference from it on single points at a charge of −1, each with its own elements. That is because VASP's PAW files here are lighter."}, "values": {"host_band_gap_in_HSE06_eV": 5.08, "stable_charges": [0, -1], "transition_levels": [{"charges": "0/-1", "above_valence_band_eV": 1.01, "below_conduction_band_eV": 4.07}], "formation_energy_with_fermi_level_at_valence_band_top_eV": {"0": 1.19, "-1": 2.21, "-2": 7.47, "-3": 12.63}, "formation_energy_with_fermi_level_in_mid_gap_eV": -0.33, "growth_for_these_energies": {"favours_the_defect": "most", "chemical_potentials_from_elements_at_0_K_eV": {"Cd": 0.0, "B": -1.72}, "in_equilibrium_with": ["the phases into which the crystal would decompose, in its place", "elemental Cd", "N₂ gas at 1000 K and 1 bar", "solid BN from the Materials Project"]}, "unpaired_electrons": {"0": 1, "-1": 0}, "capture_of_a_carrier": {"charge_before": 0, "captures": "electron", "zero_phonon_line_eV": 4.07, "relaxation_energy_eV": 0.45, "mean_phonon_energy_meV": 84, "huang_rhys_factor": 5.3, "classical_barrier_to_nonradiative_capture_eV": 7.32, "emission_peak_if_radiative_eV": 3.62, "emission_width_at_300_K_eV": 0.48}}, "bader_charges": {"method": "Bader's partition of r²SCAN's density in our DFT code, on VASP's structures and spins, in units of e. They are usually much smaller than formal charges.", "by_the_cell's_charge": {"0": {"guest": 1.02, "atom_that_it_replaces": 2.16, "nearest_neighbours": [{"element": "N", "count": 4, "mean_charge": -2.2, "in_the_perfect_crystal": -2.41}]}, "−1": {"guest": 0.98, "atom_that_it_replaces": 2.16, "nearest_neighbours": [{"element": "N", "count": 4, "mean_charge": -2.32, "in_the_perfect_crystal": -2.41}]}}}, "second_code": {"method": "Our DFT code repeated the stable states in r²SCAN as single points on VASP's structures and spins, with its own PAW files and its own energies of the elements. It then searched each for a lower electronic state, with the spin free and the atoms held. The structures, the band edges, any change in a larger supercell and any hydrogen-like estimate are taken from the first calculation, so those aren't checked.", "levels_above_valence_band": {"(0/−1)": {"VASP_eV": 1.01, "dft_eV": 1.0, "difference_as_percent_of_the_gap": -0.4}}, "formation_energy_from_the_elements_in_mid_gap": {"VASP_eV": 1.51, "dft_eV": 1.38, "difference_as_percent": -8.2}, "search_by_charge": {"0": "It found no state more than 0.05 eV lower.", "−1": "It found no state more than 0.05 eV lower."}}}, "HSE06": {"method": {"name": "HSE06 supercell at one k-point, with the atoms relaxed from where r²SCAN left them after a search in PBEsol, and corrected for its size, with r²SCAN's changes of energy in a larger supercell of 240 atoms", "program": "Our DFT code, after the semilocal runs in VASP 6.6.1, with our own scripts for the search, the relaxations and the size correction", "known_error": "As it's run here, 22 levels of single acceptors were 0.12 eV from measured ones on average, or 29% of their mean depth. It gave no value for 2 more, which may be the harder ones. The tests of the method as it's run here weren't blind: the calculation, and our rules for which values count, were refined after results on those cases had been seen, though nothing was fitted to them."}, "values": {"host_band_gap_eV": 5.04, "stable_charges": [1, 0, -1, -3], "transition_levels": [{"charges": "+1/0", "above_valence_band_eV": 0.0, "below_conduction_band_eV": 5.04}, {"charges": "0/-1", "above_valence_band_eV": 0.66, "below_conduction_band_eV": 4.38}, {"charges": "-1/-3", "above_valence_band_eV": 5.04, "below_conduction_band_eV": 0.01}], "capture_of_a_carrier": {"charge_before": 0, "captures": "electron", "zero_phonon_line_eV": 4.38, "relaxation_energy_eV": 0.58, "mean_phonon_energy_meV": 80, "huang_rhys_factor": 7.2, "classical_barrier_to_nonradiative_capture_eV": 6.2, "emission_peak_if_radiative_eV": 3.8, "emission_width_at_300_K_eV": 0.53}}}, "DD-RSH-CAM": {"method": {"name": "DD-RSH-CAM supercell at one k-point, with the atoms relaxed from where r²SCAN left them after a search in PBEsol, and corrected for its size, with r²SCAN's changes of energy in a larger supercell of 240 atoms", "program": "Our DFT code, after the semilocal runs in VASP 6.6.1, with our own scripts for the search, the relaxations and the size correction", "known_error": "As it's run here, 20 levels of single acceptors were 0.53 eV from measured ones on average, or 122% of their mean depth, and mostly too deep. We count that as a miss. It gave no value for 4 more, which may be the harder ones. The tests of the method as it's run here weren't blind: the calculation, and our rules for which values count, were refined after results on those cases had been seen, though nothing was fitted to them."}, "values": {"host_band_gap_eV": 5.89, "stable_charges": [1, 0, -1, -3], "further_charges_may_be_stable": true, "transition_levels": [{"charges": "+1/0", "above_valence_band_eV": 0.53, "below_conduction_band_eV": 5.37}, {"charges": "0/-1", "above_valence_band_eV": 1.22, "below_conduction_band_eV": 4.67}, {"charges": "-1/-3", "above_valence_band_eV": 5.65, "below_conduction_band_eV": 0.25}], "capture_of_a_carrier": {"charge_before": 0, "captures": "electron", "zero_phonon_line_eV": 4.67, "relaxation_energy_eV": 0.71, "mean_phonon_energy_meV": 78, "huang_rhys_factor": 9.1, "classical_barrier_to_nonradiative_capture_eV": 5.56, "emission_peak_if_radiative_eV": 3.97, "emission_width_at_300_K_eV": 0.58}}}}, "agreement": "The functionals r²SCAN, HSE06 and DD-RSH-CAM agree that this defect can turn negative (an acceptor level), but not on whether it can also turn positive (a donor level): in r²SCAN it is stable at a charge of 0 and −1; in HSE06 and DD-RSH-CAM at +1, 0, −1 and −3. A level counts here however deep it is, and needn't dope the crystal. Further charges may be stable in DD-RSH-CAM. Of the levels that can be compared, (+1/0) differs most: HSE06 and DD-RSH-CAM put it 0% and 9% of the way up their gaps, and differ by 9% of the gap. These results aren't independent: the hybrids start from r²SCAN's structures and spins, or from each other's, and try no other charge, and r²SCAN takes HSE06's band edges.", "formation_energy_from_the_elements_in_mid_gap": {"about": "The guest comes from its element at 0 K, and any atom that it replaces returns to its own, so no compound limits their chemical potentials. The Fermi level is in the middle of HSE06's gap, and each method has its own lowest charge there. The elements have r²SCAN's structures and magnetic orders in each method, but for weak moments and moves worth under 0.05 eV, and any change that r²SCAN found in a larger supercell is added in each. Unless it's noted otherwise, the r²SCAN and rev-vdW-DF2 values are VASP's, shifted by our DFT code's difference from it on single points in r²SCAN. The HSE06 value comes from the same code and supercells as its levels, with no dispersion forces. The rev-vdW-DF2 value comes from single points in VASP on r²SCAN's structures and spins, at each charge within 0.5 eV of the lowest in r²SCAN. HSE06's and rev-vdW-DF2's formation energies haven't been checked against measurements.", "r²SCAN": {"program": "VASP, shifted towards our DFT code", "charge": -1, "energy_eV": 1.38}, "HSE06": {"program": "our DFT code", "charge": -1, "energy_eV": 1.4, "by_charge_with_fermi_level_at_valence_band_top_eV": {"+1": 3.26, "0": 3.26, "−1": 3.92, "−3": 14.01}}, "rev-vdW-DF2": {"program": "VASP, shifted towards our DFT code", "charge": -1, "energy_eV": 1.71}, "agreement": {"on_the_sign": "they agree", "spread_eV": 0.33, "spread_as_percent_of_the_mean_size": 22}}, "explaining_quantities": {"about": "These are for the first supercell, and the charges that came out stable, except those whose energy is only an estimate. Each functional relaxes from the last one's structure, and stops once it's predicted to gain under 8 meV more (16 in r²SCAN, after its first step), so distances may be a few hundredths of an Å off its own minimum, or still the last one's. One k-point can split bonds that should be equal, by as much as 6% for a soft centre in a narrow gap, and so a splitting of that size doesn't show a real distortion. A guest's move off its site may be false too. Orbitals are Kohn–Sham ones at the supercell's one k-point, which misses the band edges, and count from that functional's own valence-band top with no correction for the cell's charge, so they aren't transition levels. The nearest atoms needn't all be bonded.", "host_band_edges_on_r²SCAN's_structure_with_the_mean_potentials_aligned": {"r²SCAN": {"valence_band_top_eV": 0.0, "conduction_band_bottom_eV": 4.35}, "HSE06": {"valence_band_top_eV": -0.65, "conduction_band_bottom_eV": 4.43}}, "host_static_permittivity_in_r²SCAN_principal_values": [8.9, 9.5, 9.6], "r²SCAN": {"moments_and_shares": "within VASP's atomic spheres", "nearest_atoms_of_the_replaced_atom_Å": {"N": [1.63, 1.68, 1.71, 1.71]}, "by_charge": {"0": {"nearest_atoms_Å": {"N": [2.18, 2.18, 2.18, 2.24]}, "guest_off_its_site_Å": 0.14, "largest_move_of_a_host_atom_Å": 0.52, "the_cell's_moment_μB": 1, "moment_on_the_guest_μB": 0.05, "highest_filled_orbital": {"eV": -0.08, "percent_on_the_guest": 8}, "lowest_empty_orbital": {"eV": 0.32, "percent_on_the_guest": 12}}, "-1": {"nearest_atoms_Å": {"N": [2.2, 2.2, 2.2, 2.2]}, "guest_off_its_site_Å": 0.09, "largest_move_of_a_host_atom_Å": 0.53, "the_cell's_moment_μB": 0, "highest_filled_orbital": {"eV": 0.27, "percent_on_the_guest": 12}, "lowest_empty_orbital": {"eV": 5.11, "percent_on_the_guest": 3}}}}, "HSE06": {"moments_and_shares": "Hirshfeld's and Voronoi's, in our DFT code", "nearest_atoms_of_the_replaced_atom_Å": {"N": [1.63, 1.68, 1.71, 1.71]}, "by_charge": {"+1": {"nearest_atoms_Å": {"N": [2.13, 2.14, 2.24, 2.27]}, "guest_off_its_site_Å": 0.2, "largest_move_of_a_host_atom_Å": 0.53, "the_cell's_moment_μB": 2, "moment_on_the_guest_μB": 0.13, "highest_filled_orbital": {"eV": -0.23, "percent_on_the_guest": 3}, "lowest_empty_orbital": {"eV": 0.54, "percent_on_the_guest": 8}}, "0": {"nearest_atoms_Å": {"N": [2.17, 2.17, 2.17, 2.27]}, "guest_off_its_site_Å": 0.16, "largest_move_of_a_host_atom_Å": 0.53, "the_cell's_moment_μB": 1, "moment_on_the_guest_μB": 0.07, "highest_filled_orbital": {"eV": -0.1, "percent_on_the_guest": 5}, "lowest_empty_orbital": {"eV": 1.04, "percent_on_the_guest": 9}}, "-1": {"nearest_atoms_Å": {"N": [2.18, 2.2, 2.21, 2.21]}, "guest_off_its_site_Å": 0.08, "largest_move_of_a_host_atom_Å": 0.54, "the_cell's_moment_μB": 0, "highest_filled_orbital": {"eV": 0.24, "percent_on_the_guest": 8}, "lowest_empty_orbital": {"eV": 5.8, "percent_on_the_guest": 2}}, "-3": {"nearest_atoms_Å": {"N": [2.19, 2.19, 2.2, 2.21]}, "guest_off_its_site_Å": 0.06, "largest_move_of_a_host_atom_Å": 0.53, "the_cell's_moment_μB": 0, "highest_filled_orbital": {"eV": 3.08, "percent_on_the_guest": 0}, "lowest_empty_orbital": {"eV": 5.75, "percent_on_the_guest": 1}}}}, "DD-RSH-CAM": {"moments_and_shares": "Hirshfeld's and Voronoi's, in our DFT code", "nearest_atoms_of_the_replaced_atom_Å": {"N": [1.63, 1.68, 1.71, 1.71]}, "by_charge": {"+1": {"nearest_atoms_Å": {"N": [2.13, 2.13, 2.28, 2.31]}, "guest_off_its_site_Å": 0.22, "largest_move_of_a_host_atom_Å": 0.54, "the_cell's_moment_μB": 2, "moment_on_the_guest_μB": 0.11, "highest_filled_orbital": {"eV": -0.2, "percent_on_the_guest": 5}, "lowest_empty_orbital": {"eV": 1.53, "percent_on_the_guest": 9}}, "0": {"nearest_atoms_Å": {"N": [2.17, 2.17, 2.17, 2.33]}, "guest_off_its_site_Å": 0.19, "largest_move_of_a_host_atom_Å": 0.53, "the_cell's_moment_μB": 1, "moment_on_the_guest_μB": 0.06, "highest_filled_orbital": {"eV": -0.08, "percent_on_the_guest": 5}, "lowest_empty_orbital": {"eV": 2.21, "percent_on_the_guest": 8}}, "-1": {"nearest_atoms_Å": {"N": [2.19, 2.21, 2.21, 2.21]}, "guest_off_its_site_Å": 0.08, "largest_move_of_a_host_atom_Å": 0.54, "the_cell's_moment_μB": 0, "highest_filled_orbital": {"eV": 0.26, "percent_on_the_guest": 7}, "lowest_empty_orbital": {"eV": 6.71, "percent_on_the_guest": 2}}, "-3": {"nearest_atoms_Å": {"N": [2.19, 2.2, 2.2, 2.21]}, "guest_off_its_site_Å": 0.06, "largest_move_of_a_host_atom_Å": 0.53, "the_cell's_moment_μB": 0, "highest_filled_orbital": {"eV": 3.34, "percent_on_the_guest": 0}, "lowest_empty_orbital": {"eV": 6.69, "percent_on_the_guest": 2}}}}}, "structure": {"host": {"relaxed_in": "r²SCAN", "relaxed_by": "our DFT code", "cell": {"a": 9.766, "b": 6.092, "c": 7.183, "beta": 132.7}, "sites": [["Al", "2a", 0, 0, 0], ["Al", "2a", 0.0951, 0, 0.6771], ["Al", "2a", 0.5158, 0, 0.004], ["Al", "4b", 0.2637, 0.2519, 0.5113], ["Al", "4b", 0.3422, 0.2447, 0.1726], ["B", "2a", 0.5887, 0, 0.6741], ["N", "2a", 0.3234, 0, 0.0039], ["N", "2a", 0.4203, 0, 0.671], ["N", "2a", 0.7938, 0, 0.9766], ["N", "2a", 0.9055, 0, 0.6749], ["N", "4b", 0.0727, 0.2707, 0.5221], ["N", "4b", 0.1504, 0.2458, 0.1743]], "starting_structure": "an ordered model of a disordered alloy, made by putting other elements into a structure from the Materials Project or the Crystallography Open Database and relaxing it with the learned potential PET-OMat"}, "defect_in_r²SCAN": {"supercell_vectors_Å": [[9.766, 0.0, 0.005], [4.883, -9.137, 0.003], [-0.018, 0.0, -10.558]], "the_16_nearest_atoms_from_the_guest_by_charge_Å": {"0": [["N", 0.51, 0.0, 2.12], ["N", 0.6, 1.83, -1.01], ["N", 0.6, -1.84, -1.01], ["N", -2.24, 0.0, 0.02], ["N", 2.85, 0.0, 0.05], ["Al", 2.35, 0.0, 1.86], ["Al", 2.43, -1.59, -0.87], ["Al", 2.43, 1.59, -0.87], ["Al", -0.09, 1.57, -2.69], ["Al", -0.09, -1.57, -2.69], ["Al", -2.55, 0.0, 1.86], ["Al", -0.08, 3.16, 0.04], ["Al", -0.09, -3.16, 0.04], ["Al", -2.61, 1.6, -0.85], ["Al", -2.62, -1.6, -0.85], ["Al", -0.09, -1.6, 2.78]], "-1": [["N", -2.2, 0.0, 0.02], ["N", 0.6, 0.0, 2.12], ["N", 0.68, 1.84, -1.01], ["N", 0.68, -1.84, -1.01], ["N", 2.96, 0.0, 0.04], ["Al", 2.41, 0.0, 1.85], ["Al", 2.5, -1.58, -0.86], ["Al", 2.5, 1.58, -0.86], ["Al", -2.51, 0.0, 1.81], ["Al", -0.03, 1.57, -2.67], ["Al", -0.03, -1.57, -2.67], ["Al", -2.57, 1.56, -0.84], ["Al", -2.57, -1.56, -0.84], ["Al", -0.03, 3.14, 0.03], ["Al", -0.03, -3.14, 0.03], ["Al", -0.03, -1.58, 2.76]]}}}, "notes": {"on all the methods": ["Charges from +1 to −3 were calculated, in a supercell of 96 atoms whose images lie 9.8 Å apart. There, at one mean-value k-point, away from Γ, VASP relaxed 48 defect structures with PBEsol, and then, with r²SCAN, the best at each charge that the defect held. A relaxation stops, often at its first step in the second functional, once it is predicted to gain under 4 meV more in the first or 8 meV in the second (16 after its first step), and that gain is counted. One that runs out of steps may have up to 50 meV left. The size correction (after Kumagai and Oba) uses a static permittivity of 8.9 to 9.6 by axis. Of the structures in PBEsol, 24 began from random distortions, at charges of 0, −1, −2 and −3. Where PBEsol left other forms near the best there, the lowest few were relaxed in r²SCAN too. That stage found no clearly lower state that is counted. Afterwards the best structure was relaxed again in r²SCAN with another net moment: 2 μB at +1. Such starting structures were picked by the spins that a hybrid or a second code had found in a first pass, by close d orbitals, or by the next charge's new spin. That gave a lower state, in the first supercell by 0.05 eV at +1 (from 0 to 2 μB).", "Only the nearest neighbours are listed, so longer bonds may be left out.", "Every value leaves out spin–orbit coupling, which in r²SCAN hardly changes the host's gap.", "The host was relaxed with its symmetry kept. On a coarser k-mesh that both codes took, VASP's gap with the supercell's PAW files differs from our DFT code's in HSE06 by −0.005 eV (−0.1%), and in DD-RSH-CAM by −0.019 eV (−0.3%).", "DD-RSH-CAM's share of exact exchange comes from the electronic permittivity in r²SCAN, and wasn't made self-consistent. Fitted to the screening in the random-phase approximation on r²SCAN's bands, its inverse range is 1.45 Å⁻¹.", "The search can still miss a lower structure. In 91 settled defects of a random sample, twelve further random starting structures at each charge that they held lowered the least energy at some Fermi level by over 0.1 eV in 11, in r²SCAN's first supercell. The median of those falls was 0.4 eV (17% of the gap), and the largest 1.9 eV. Counting unstable charges too, 27 of 424 states fell by over 0.1 eV. This record's values include no such further random structures.", "To scale any error here, 0.1 eV is 2% of this crystal's gap in HSE06. The tests and other runs of ours that the methods' notes cite mostly used earlier builds of the programs."], "on r²SCAN": ["Aligned by the mean electrostatic potential, HSE06's valence-band top lies 0.65 eV below r²SCAN's, and its conduction-band bottom 0.08 eV above r²SCAN's, whose gap is 4.35 eV with the supercell's settings. Unless it is said below, a deep level stays put while those edges move, so its depth changes by that edge's shift.", "With r²SCAN, VASP also relaxed the states that are stable or nearly so in a larger supercell, of 240 atoms whose images lie 14.4 Å apart, and corrected them likewise. That changed their energies by −0.10 eV at 0, −0.07 eV at 0 with the hole trapped, −0.19 eV at −1, −0.20 eV at −2 and −0.03 eV at −3. The results include those changes, while the structures and the relaxation that follows a capture are the first cell's. Any other charge takes the change of the nearest one that was repeated without a trapped carrier. Counting from the valence-band top, the first cell alone gave (0/−1) at 1.10 eV. A still larger cell might move the formation energy by up to as much again, either way.", "At a charge of −1, it has 4 N at 2.20 Å, where B had 4 N at 1.63 to 1.71 Å. At a charge of 0, with one unpaired electron and 38% of the atoms' spin on one N, it has 4 N at 2.18 to 2.24 Å, where B had 4 N at 1.63 to 1.71 Å.", "These energies put the crystal 135 meV per atom above its competing phases of other formulas, so it is taken as level with them, which narrows the chemical potentials' range or fixes them.", "At a charge of 0 the defect can capture an electron from the conduction-band bottom, which frees 4.07 eV. The atoms then move, by 0.9 amu^½ Å in mass-weighted distance, and give 0.45 eV to phonons, so the emission peaks at 3.62 eV. Of that relaxation, 0.22 eV is the correction for the cell's size, mostly for the ions' polarisation beyond it. The motion and its forces are only those within the cell. By the forces that set off that motion, the phonons' mean energy is 84 meV, and so the Huang–Rhys factor is 5.3. That makes the band 0.46 eV wide at half its height in the cold, and 0.48 eV at 300 K. The two states' parabolas cross 7.3 eV up, which is the classical barrier to capture without light. Any error in HSE06's gap passes into these energies. Stiff modes rule the phonons' mean energy, so the Huang–Rhys factor is a lower bound. The electron is taken from its band's edge, though by this method it first traps itself in this crystal, by perhaps 0.32 eV, which would lower the zero-phonon line by as much. In our tests of an earlier version of this method in GaN, emission peaks were 0.15 to 0.9 eV too low, or 4 to 26% of its gap.", "These numbers aren't settled, and are only for information. With the Fermi level at the valence-band top, the formation energy came out at 2.08 eV at a charge of +1.", "N₂ is taken as no richer than at 1000 K and 1 bar, and all else is at 0 K. With the Fermi level less than 2.88 eV below the conduction-band bottom its energy is below zero, so it would form until it had pushed the Fermi level back. No growth is in equilibrium with so unstable a crystal. ", "The supercell's shape and volume were held, and the strain around this Cd reaches its images, so the formation energies may be too high or too low.", "HSE06 often makes so wide a gap too narrow, by a few tenths of an eV or, in the widest, by over 2 eV, so levels may lie further from one edge or both than is given, and one just inside the true gap may be missed. The edges' error also passes into the formation energies of charged states, and of those with a shallow or localised carrier.", "The chemical potentials rest on energies at 0 K in r²SCAN, by our DFT code, of the elements, the host and any competing phases, each relaxed within its symmetry and searched for lower magnetic states in small cells. Those phases were picked from lists of known and predicted crystals by earlier calculations and learned potentials' estimates, so one may have been missed. Unmeasured cells that seem to be only the host with a little of the guest weren't counted."], "on HSE06": ["Our DFT code then relaxed the perfect cell and seven of the defect's structures in HSE06, on the same lattice. The perfect cell's atoms moved by up to 0.01 Å, which gained 0.01 eV, and the defect's structures were given the same moves beforehand. The valence-band top and the gap of 5.04 eV are HSE06's by our DFT code for the crystal's own cell, whose atoms were relaxed likewise, but on a k-mesh and with its symmetry kept. That narrowed the gap by 0.04 eV.", "At each structure's end our DFT code searched for a lower electronic state, with the net spin free. The atoms were held in that search, so it can miss a state that is lower only once they have moved. For the states that count it found none more than 0.03 eV lower.", "With r²SCAN, VASP also relaxed the states that are stable or nearly so in a larger supercell, of 240 atoms whose images lie 14.4 Å apart, and corrected them likewise. That changed their energies by −0.10 eV at 0, −0.19 eV at −1, −0.20 eV at −2 and −0.03 eV at −3. HSE06 wasn't run in that cell, and its energies at those charges are given the same changes. Any other charge takes the change of the nearest one that was repeated without a trapped carrier. Where its own hole is spread and not trapped, that state takes the change of the one without it.", "As the Fermi level rises through the gap, the defect's charge goes from +1 to 0, then −1, then −3. (+1/0) lies 0.00 eV above the valence-band top and 5.04 eV below the conduction-band bottom. (0/−1) lies 0.66 eV above the valence-band top and 4.38 eV below the conduction-band bottom. (−1/−3) lies 5.04 eV above the valence-band top and 0.01 eV below the conduction-band bottom. It takes more than one electron at once (negative U), and there the charge −2 lies 0.11 eV higher.", "Counting from the valence-band top, the study from r²SCAN's energies, in HSE06's gap of 5.08 eV on r²SCAN's structure, has (0/−1) at 1.01 eV.", "At a charge of −1, it has 4 N at 2.20 Å, where B had 4 N at 1.63 to 1.71 Å. At a charge of 0, with one unpaired electron and 46% of the atoms' spin on one N, it has 4 N at 2.17 to 2.27 Å, where B had 4 N at 1.63 to 1.71 Å. At a charge of +1, with two unpaired electrons and 45% of the atoms' spin on two N, it has 4 N at 2.13 to 2.27 Å, where B had 4 N at 1.63 to 1.71 Å. At a charge of −3, it has 4 N at 2.19 Å, where B had 4 N at 1.63 to 1.71 Å.", "The defect's own relaxation in HSE06 gained 0.06 eV at +1, 0.01 eV at 0, 0.01 eV at −1, 0.02 eV at −2 and 0.02 eV at −3.", "At a charge of 0 the defect can capture an electron from the conduction-band bottom, which frees 4.38 eV. The atoms then move, by 1.1 amu^½ Å in mass-weighted distance, and give 0.58 eV to phonons, so the emission peaks at 3.80 eV. Of that relaxation, 0.23 eV is the correction for the cell's size, mostly for the ions' polarisation beyond it. The motion and its forces are only those within the cell. By the forces that set off that motion, the phonons' mean energy is 80 meV, and so the Huang–Rhys factor is 7.2. That makes the band 0.51 eV wide at half its height in the cold, and 0.53 eV at 300 K. The two states' parabolas cross 6.2 eV up, which is the classical barrier to capture without light. Any error in HSE06's gap passes into these energies. Stiff modes rule the phonons' mean energy, so the Huang–Rhys factor is a lower bound. This hybrid's light, as it's calculated here, wasn't checked against measurement.", "That near the conduction-band bottom, and at so high a charge, (−1/−3) may not lie in the gap at all, given the error of the correction for the cell's size.", "The level (+1/0) lies so near the valence-band top that the charge +1 may not be stable. In the study in r²SCAN, the last electron at a charge of −3 is bound hardly more deeply, if at all, than one that traps itself in the perfect crystal, which gains perhaps 0.32 eV with its self-interaction avoided. So it may belong or pass to the host, and that charge may not be stable. HSE06 often makes so wide a gap too narrow, by a few tenths of an eV or, in the widest, by over 2 eV, so levels may lie further from one edge or both than is given, and one just inside the true gap may be missed.", "The search can miss holes that are trapped on separate anions, and the hybrid was given a further start for them only where its notes say so, on one choice of atoms. So a state with several holes may lie lower than any here, by some tenths of an eV or more, which would move or add levels on the valence band's side."], "on DD-RSH-CAM": ["Our DFT code then relaxed the perfect cell and seven of the defect's structures in DD-RSH-CAM, on the same lattice. The perfect cell's atoms hardly moved. The valence-band top and the gap of 5.89 eV are DD-RSH-CAM's by our DFT code for the crystal's own cell, whose atoms were relaxed likewise, but on a k-mesh and with its symmetry kept. That hardly changed the gap. DD-RSH-CAM's share of exact exchange falls from 100% at short range to 23% at long range, which is the inverse of the crystal's electronic permittivity, and is half way between at 0.3 Å.", "At each structure's end our DFT code searched for a lower electronic state, with the net spin free. The atoms were held in that search, so it can miss a state that is lower only once they have moved. For the states that count it found none more than 0.03 eV lower.", "With r²SCAN, VASP also relaxed the states that are stable or nearly so in a larger supercell, of 240 atoms whose images lie 14.4 Å apart, and corrected them likewise. That changed their energies by −0.10 eV at 0, −0.19 eV at −1, −0.20 eV at −2 and −0.03 eV at −3. DD-RSH-CAM wasn't run in that cell, and its energies at those charges are given the same changes. Any other charge takes the change of the nearest one that was repeated without a trapped carrier. Where its own hole is spread and not trapped, that state takes the change of the one without it.", "As the Fermi level rises through the gap, the defect's charge goes from +1 to 0, then −1, then −3. (+1/0) lies 0.53 eV above the valence-band top and 5.37 eV below the conduction-band bottom. (0/−1) lies 1.22 eV above the valence-band top and 4.67 eV below the conduction-band bottom. (−1/−3) lies 5.65 eV above the valence-band top and 0.25 eV below the conduction-band bottom. It takes more than one electron at once, but there the charge −2 lies 0.10 eV higher, so near that a negative U isn't shown.", "Counting from the valence-band top, the study from r²SCAN's energies, in HSE06's gap of 5.1 eV, has (0/−1) at 1.01 eV. That puts (0/−1) 4.07 eV below HSE06's conduction-band bottom.", "At a charge of −1, it has 4 N at 2.21 Å, where B had 4 N at 1.63 to 1.71 Å. At a charge of 0, with one unpaired electron and 55% of the atoms' spin on one N, it has 4 N at 2.17 to 2.33 Å, where B had 4 N at 1.63 to 1.71 Å. At a charge of +1, with two unpaired electrons and 54% of the atoms' spin on two N, it has 4 N at 2.13 to 2.31 Å, where B had 4 N at 1.63 to 1.71 Å. At a charge of −3, it has 4 N at 2.20 Å, where B had 4 N at 1.63 to 1.71 Å.", "The defect's own relaxation in DD-RSH-CAM gained 0.12 eV at +1, 0.05 eV at 0, 0.01 eV at −1, 0.02 eV at −2 and 0.02 eV at −3.", "At a charge of 0 the defect can capture an electron from the conduction-band bottom, which frees 4.67 eV. The atoms then move, by 1.5 amu^½ Å in mass-weighted distance, and give 0.71 eV to phonons, so the emission peaks at 3.97 eV. Of that relaxation, 0.23 eV is the correction for the cell's size, mostly for the ions' polarisation beyond it. The motion and its forces are only those within the cell. By the forces that set off that motion, the phonons' mean energy is 78 meV, and so the Huang–Rhys factor is 9.1. That makes the band 0.55 eV wide at half its height in the cold, and 0.58 eV at 300 K. The two states' parabolas cross 5.6 eV up, which is the classical barrier to capture without light. Any error in DD-RSH-CAM's gap passes into these energies. Stiff modes rule the phonons' mean energy, so the Huang–Rhys factor is a lower bound. This hybrid's light, as it's calculated here, wasn't checked against measurement.", "That near the conduction-band bottom, and at so high a charge, (−1/−3) may not lie in the gap at all, given the error of the correction for the cell's size.", "In the study in r²SCAN, the last electron at a charge of −3 is bound hardly more deeply, if at all, than one that traps itself in the perfect crystal, which gains perhaps 0.32 eV with its self-interaction avoided. So it may belong or pass to the host, and that charge may not be stable.", "The search can miss holes that are trapped on separate anions, and the hybrid was given a further start for them only where its notes say so, on one choice of atoms. So a state with several holes may lie lower than any here, by some tenths of an eV or more, which would move or add levels on the valence band's side."]}, "run_times": ["HSE06 single point, with a search for lower states, in our DFT code, 2 runs (96 atoms): 115 to 156 s each on 8 vCPUs (AMD EPYC).", "HSE06 relaxation, with a search for lower states, in our DFT code, 8 runs (96 atoms): 151 to 2,021 s each on 8 vCPUs (AMD EPYC, Intel Xeon).", "HSE06 band edges of the host in our DFT code (16 atoms): 18 s on 16 vCPUs (AMD EPYC).", "HSE06 relaxation of the host's own cell in our DFT code (16 atoms): 50 s on 8 vCPUs (AMD EPYC).", "HSE06 band edges of the host in our DFT code (16 atoms): 128 s on 8 vCPUs (Intel Xeon).", "DD-RSH-CAM single point, with a search for lower states, in our DFT code, 2 runs (96 atoms): 185 to 243 s each on 8 vCPUs (AMD EPYC, Intel Xeon).", "DD-RSH-CAM relaxation, with a search for lower states, in our DFT code, 8 runs (96 atoms): 151 to 4,532 s each on 8 vCPUs (AMD EPYC, Intel Xeon).", "DD-RSH-CAM band edges of the host in our DFT code (16 atoms): 27 s on 16 vCPUs (AMD EPYC).", "DD-RSH-CAM relaxation of the host's own cell in our DFT code (16 atoms): 93 s on 8 vCPUs (AMD EPYC).", "DD-RSH-CAM band edges of the host in our DFT code (16 atoms): 83 s on 8 vCPUs (AMD EPYC).", "HSE06 single point of a reference in our DFT code, 2 runs (2 to 12 atoms): 19 to 33 s each on 8 vCPUs (AMD EPYC).", "r²SCAN single point, with a search for lower states, in our DFT code, 3 runs (96 atoms): 30 to 71 s each on 8 vCPUs (AMD EPYC, Intel Xeon).", "r²SCAN single point of a reference in our DFT code, 2 runs (2 to 12 atoms): 3 to 4 s each on 8 vCPUs (AMD EPYC)."]}